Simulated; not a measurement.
{"formula": "SrMgP3O2N5", "space_group": "P2_1/c", "property": "point defect", "of": {"defect": "O on N's site", "site": ["N", "4e", 0.3243, 0.0239, 0.6971]}, "method": {"name": "HSE06 supercell at one k-point, with the atoms held where r²SCAN left them after a search in PBEsol, and corrected for its size", "program": "VASP 6.6.1, with our DFT code for the band gap and the permittivities, and pydefect 0.10.1 for the correction"}, "notes": ["Only the nearest neighbours are listed, so longer bonds may be left out.", "The remaining notes are on the crystal's structure and ground state.", "The gap in r²SCAN is typically 20 to 30% too narrow, by our tests."], "caution": "Some of these results are doubtful; see the notes after them.", "values": {"host_band_gap_eV": 5.62, "stable_charges": [1, -1], "transition_levels": [{"charges": "+1/-1", "above_valence_band_eV": 3.26, "below_conduction_band_eV": 2.36}]}, "structure": {"cell": {"a": 6.942, "b": 6.622, "c": 13.954, "beta": 118.42}, "sites": [["Sr", "4e", 0.0188, 0.2457, 0.3935], ["Mg", "4e", 0.4797, 0.0065, 0.115], ["P", "4e", 0.2242, 0.2406, 0.7102], ["P", "4e", 0.2408, 0.7245, 0.9116], ["P", "4e", 0.4366, 0.5172, 0.1195], ["O", "4e", 0.2125, 0.0917, 0.1298], ["O", "4e", 0.2788, 0.55, 0.4502], ["N", "4e", 0.0142, 0.6997, 0.7992], ["N", "4e", 0.2295, 0.5822, 0.0029], ["N", "4e", 0.3243, 0.0239, 0.6971], ["N", "4e", 0.3911, 0.2046, 0.3381], ["N", "4e", 0.4478, 0.6889, 0.8898]], "relaxed_in": "r²SCAN", "starting_structure": "a calculated one from the Materials Project"}, "ground_state": {"method": "r²SCAN", "program": "our DFT code", "energy_above_hull_meV_per_atom": 0, "magnetic_order": "none"}, "notes_on_the_results": {"notes": ["Charges from +1 to −1 were calculated, in a supercell of 96 atoms whose images lie 9.6 Å apart. There, at one mean-value k-point, away from Γ, VASP relaxed 14 defect structures with PBEsol, and then, with r²SCAN, the best at each charge that the defect held. A relaxation stops, often at its first step in the second functional, once it is predicted to gain under 4 meV more in the first or 8 meV in the second, and that gain is counted. One that runs out of steps may have up to 50 meV left. The size correction (after Kumagai and Oba) uses a static permittivity of 9.3 to 10.6 by axis. Of three sites it is on the one that is lowest at a charge of +1, by 0.04 and 0.04 eV in PBEsol. Its other charges were started only there, and on another site its levels may differ. Of the five sites that N has, only three were calculated.", "VASP then ran HSE06 on three of the defect's structures and on the perfect cell, with the atoms held. Those are the states that were stable in r²SCAN or might become so, and the hybrid hasn't tested any other charge. The valence-band top is the perfect cell's highest level, moved by r²SCAN's step from its k-point to the true top, and the gap of 5.6 eV is HSE06's by our DFT code.", "As the Fermi level rises through the gap, the defect's charge goes from +1 to −1. (+1/−1) lies 3.26 eV above the valence-band top and 2.36 eV below the conduction-band bottom. It takes more than one electron at once (negative U), and there the charge 0 lies 0.52 eV higher.", "Counting from the valence-band top, the study from r²SCAN's energies, in the same gap, has (+1/−1) at 3.23 eV.", "At a charge of +1, it has 2 P at 1.66 Å, where N had 2 P at 1.64 Å and 1 Mg at 2.32 Å (of which 1 Mg is now 2.61 Å away). At a charge of −1, it has 1 P at 1.53 Å and 1 Mg at 2.06 Å, where N had 2 P at 1.64 Å and 1 Mg at 2.32 Å (of which 1 P is now 3.02 Å away), and lies 0.4 Å off the site, and one P atom has moved 0.9 Å away from the defect's site.", "HSE06 often makes so wide a gap too narrow, by a few tenths of an eV or, in the widest, by over 2 eV, so levels may lie further from one edge or both than is given, and one just inside the true gap may be missed."], "on_the_method": {"known_error": "This sort of defect wasn't checked systematically, but donors' levels deeper than 0.1 eV were 0.3 eV from measured ones on average, and anion vacancies' 0.5 eV."}}, "run_times": {"this_property": ["Our DFT code, r²SCAN single point (48 atoms, 18 k-points): 12 s on 16 vCPUs (Intel Xeon).", "Our DFT code, HSE06 single point with band energies (48 atoms, 8 k-points, bands at 1 k-point): 92 s on 16 vCPUs (AMD EPYC).", "Our DFT code, r²SCAN single point with band energies (48 atoms, 36 k-points, bands at 4 k-points): 18 s on 16 vCPUs (Intel Xeon).", "Our DFT code, r²SCAN DFPT Γ-point phonons, permittivity and Born charges with their ground state (48 atoms, 18 k-points, further k-points of its own for the field's response): 2.3 min on 16 vCPUs (AMD EPYC).", "pydefect, finite-size charge corrections, 15 runs: 1 to 3 s each on 4 vCPUs (AMD EPYC), summing to 32 s.", "Its runs, timed or not, include those on the perfect crystal, and the semilocal search for the defect's structures."]}}